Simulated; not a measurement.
{"formula": "SrY2Si3O10", "space_group": "P-1", "property": "point defect", "of": {"defect": "La on Sr's site"}, "method": {"name": "r²SCAN supercell at one k-point, searched from several starting structures in PBEsol, corrected for its size, and set against HSE06's band edges", "program": "VASP 6.6.1, with our DFT code for the band edges and the permittivity, and pydefect 0.10.1 for the correction"}, "notes": ["Charges from +1 to −1 were calculated, in a supercell of 64 atoms whose images lie 9.5 Å apart. There, at one mean-value k-point, away from Γ, VASP relaxed eleven defect structures with PBEsol, and then, with r²SCAN, the best at each charge that the defect held. A relaxation stops, often at its first step in the second functional, once it is predicted to gain under 4 meV more in the first or 8 meV in the second, and that gain is counted. One that runs out of steps may have up to 50 meV left. The size correction (after Kumagai and Oba) uses a static permittivity of 8.7 to 11.2 by axis.", "Where La has a partly filled d or f shell, its levels are less sure, since r²SCAN misplaces such a shell.", "The remaining notes are on the crystal's structure and ground state.", "The gap in r²SCAN is typically 20 to 30% too narrow, by our tests."], "caution": "Some of these results are doubtful; see the notes after them.", "structure": {"cell": {"a": 6.763, "b": 6.901, "c": 9.281, "alpha": 72.31, "beta": 86.39, "gamma": 88.05}, "sites": [["Sr", "2i", 0.0977, 0.4057, 0.3179], ["Y", "2i", 0.3406, 0.237, 0.6903], ["Y", "2i", 0.3609, 0.7458, 0.9927], ["Si", "2i", 0.1651, 0.8583, 0.3319], ["Si", "2i", 0.1726, 0.2272, 0.0412], ["Si", "2i", 0.3791, 0.755, 0.6273], ["O", "2i", 0.0303, 0.2781, 0.618], ["O", "2i", 0.0329, 0.7088, 0.0371], ["O", "2i", 0.1153, 0.0855, 0.2195], ["O", "2i", 0.2397, 0.8859, 0.4883], ["O", "2i", 0.2698, 0.5445, 0.7169], ["O", "2i", 0.3184, 0.3994, 0.0656], ["O", "2i", 0.3226, 0.1029, 0.9546], ["O", "2i", 0.3308, 0.7427, 0.2506], ["O", "2i", 0.3862, 0.8945, 0.7404], ["O", "2i", 0.4116, 0.2929, 0.4482]], "relaxed_in": "r²SCAN", "starting_structure": "a measured one from the Crystallography Open Database"}, "values": {"host_band_gap_eV": 6.82, "stable_charges": [1, 0], "further_charges_may_be_stable": true, "transition_levels": [{"charges": "+1/0", "above_valence_band_eV": null, "below_conduction_band_eV": null}], "formation_energy_with_fermi_level_at_valence_band_top_eV": {"+1": -4.13, "0": null, "-1": 7.72}, "formation_energy_with_fermi_level_in_mid_gap_eV": -0.72, "growth_for_these_energies": {"favours_the_defect": "most", "chemical_potentials_from_elements_at_0_K_eV": {"La": -3.12, "Sr": -2.66}, "in_equilibrium_with": ["elemental Si", "solid Y₂Si₂O₇ from the Materials Project", "solid La₂Si₂O₇ from the Materials Project", "solid SrLa₄Si₃O₁₃ from the Materials Project"]}, "unpaired_electrons": {"+1": 0, "0": 1}}, "ground_state": {"method": "r²SCAN", "program": "our DFT code", "energy_above_hull_meV_per_atom": 0, "magnetic_order": "none"}, "notes_on_the_results": {"notes": ["Aligned by the mean electrostatic potential, HSE06's valence-band top lies 0.81 eV below r²SCAN's, and its conduction-band bottom 0.26 eV above r²SCAN's, whose gap is 5.74 eV with the supercell's settings. Unless it is said below, a deep level stays put while those edges move, so its depth changes by that edge's shift.", "It isn't known whether the defect can turn negative.", "At a charge of +1, it has 8 O at 2.42 to 2.71 Å, where Sr had 8 O at 2.49 to 2.85 Å. At a charge of 0 the defect has the localised electron. 99% of its orbital is on one La. The La's 9 bonds to O, of 2.42 to 3.26 Å, change by between −0.18 and +0.19 Å.", "At a charge of −1 it or the atoms near it can rearrange, but the best such structure that was found misses being stable by 0.20 eV where it comes nearest: it has 7 O at 2.35 to 2.71 Å, where Sr had 8 O at 2.49 to 2.85 Å (of which 1 O is now 2.98 Å away), and lies 0.4 Å off the site, and 2 O atoms have moved 0.9 Å off their sites.", "The following capture's numbers are only for information, and aren't settled, since the energy of one of its two charges isn't. At a charge of 0 the defect can capture a hole from the valence-band top, which frees 4.83 eV. The atoms then move, by 2.6 amu^½ Å in mass-weighted distance, and give 1.16 eV to phonons, so the emission peaks at 3.67 eV. Of that relaxation, 0.47 eV is the correction for the cell's size, mostly for the ions' polarisation beyond it. The motion and its forces are only those within the cell. By the forces that set off that motion, the phonons' mean energy is 61 meV, and so the Huang–Rhys factor is 19. That makes the band 0.63 eV wide at half its height in the cold, and 0.69 eV at 300 K. The two states' parabolas cross 2.9 eV up, which is the classical barrier to capture without light. Any error in HSE06's gap passes into these energies.", "At a charge of 0 the electron settles on La, whose empty 4f levels r²SCAN puts too low, so that charge's energy and levels aren't settled.", "These numbers aren't settled, and are only for information. With the Fermi level at the valence-band top, the formation energy came out at 0.70 eV at a charge of 0. A localised carrier's energy is from an orbital of the distorted cell without it, and moves with its band edge from r²SCAN to HSE06. Counted from the valence-band top, the runs put the level (+1/0) at 4.83 eV.", "O₂ is taken as no richer than at 1000 K and 1 bar, and all else is at 0 K. With the Fermi level less than 4.13 eV above the valence-band top its energy is below zero, so it would form until it had pushed the Fermi level back.", "Only the nearest neighbours are listed, so longer bonds may be left out. HSE06 often makes so wide a gap too narrow, by a few tenths of an eV or, in the widest, by over 2 eV, so levels may lie further from one edge or both than is given, and one just inside the true gap may be missed. The edges' error also passes into the formation energies of charged states, and of those with a shallow or localised carrier."], "on_the_method": {"known_error": "Twenty donors' levels were 0.15 eV from measured ones on average, but the seven deeper than 0.1 eV were 0.4 off and the worst 1.4; formation energies were 0.5 eV off for Schottky and Frenkel pairs, nearly all in halides, and a like calculation of neutral oxygen vacancies was 0.8 eV off."}}, "run_times": {"this_property": ["Our DFT code, r²SCAN single point (32 atoms, 24 k-points): 6 s on 16 vCPUs (AMD EPYC).", "Our DFT code, HSE06 single point with band energies (32 atoms, 18 k-points, bands at 1 k-point): 2.8 min on 16 vCPUs (AMD EPYC).", "Our DFT code, r²SCAN single point with band energies (32 atoms, 54 k-points, bands at 4 k-points): 13 s on 16 vCPUs (Intel Xeon).", "Our DFT code, r²SCAN DFPT Γ-point phonons, permittivity and Born charges with their ground state (32 atoms, 24 k-points, further k-points of its own for the field's response): 86 s on 16 vCPUs (AMD EPYC).", "pydefect, finite-size charge corrections, 16 runs: 2 to 4 s each on 4 vCPUs (AMD EPYC), summing to 39 s.", "Its runs, timed or not, include those on the perfect crystal, and any on an element, but not those behind its hull of competing phases."]}}